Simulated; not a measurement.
{"formula": "BaRh2SnP", "space_group": "I4mm", "property": "Bader charges", "method": {"name": "r²SCAN, with Bader's analysis of the density", "program": "our DFT code", "known_error": "In our tests on over 100 crystals, our DFT code's and VASP's mean charges of an element differed by 0.01 e in the median, and by about 0.3 e at most, in perchlorates, where our DFT code's match a calculation with all the electrons."}, "notes": ["A Bader charge is not an oxidation state: in a salt it's usually smaller, and in an alloy it also counts how the atoms share the space.", "Our own script averages the atoms' charges, and gives any maximum of the density on a bond between two like atoms of a non-metal or metalloid to those atoms.", "Electrons between the atoms, as in an electride, count as an atom's unless the density has a maximum there.", "The values leave out spin–orbit coupling."], "structure": {"cell": {"a": 4.067, "c": 13.712}, "sites": [["Ba", "2a", 0, 0, 0], ["Rh", "4b", 0, 0.5, 0.2134], ["Sn", "2a", 0, 0, 0.3365], ["P", "2a", 0, 0, 0.6356]], "relaxed_in": "r²SCAN", "starting_structure": "a calculated one from the Open Quantum Materials Database"}, "values": {"mean_charges_e": {"Ba": 1.29, "Rh": -0.42, "Sn": -0.03, "P": -0.43}, "mean_basin_volumes_Å3": {"Ba": 27.4, "Rh": 19.0, "Sn": 28.6, "P": 19.5}}, "ground_state": {"method": "r²SCAN", "program": "our DFT code", "energy_above_hull_meV_per_atom": 0, "magnetic_order": "none"}, "run_times": {"this_property": ["Our DFT code, r²SCAN single point with Bader charges (5 atoms, 800 k-points): 28 s on 4 vCPUs (AMD EPYC)."]}}